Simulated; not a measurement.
{"fragment": "Rh", "formula": "Rh", "covered_by": "Al*, 12 in the cell, or 11.9 a nm²", "face": "RhAl(110)", "about": "Part of a network of reactions for the thermal atomic layer deposition of RhAl on itself. The slab was cut from the crystal at rev-vdW-DF2's lattice (a = 2.990 Å), and is 6.4 Å thick, with its lowest 50% of atoms held and Al and Rh outermost. In rev-vdW-DF2 it had the lowest surface energy of 8 endings of 5 low-index faces that aren't polar, each in its smallest cell, at chemical potentials midway between those of the film's equilibria with its two neighbouring solids. In rev-vdW-DF2's tests of this slab with Cl, CO and an adatom, a finer k-mesh than the energies' moved an energy of adsorption by up to 0.04 eV (2.3%), a wider cell (where the site was the same) by 0.009 eV (0.5%), and more held layers by 0.06 eV (3.7%), where the percentages are of those energies' mean size.", "method": "Plane-wave PAW DFT in our DFT code. rev-vdW-DF2 made the structures and vibrations, from starts that learned potentials proposed, and r²SCAN+rVV10, optB88-vdW and RPBE are single points on those structures. optB88-vdW is close kin to rev-vdW-DF2, so their agreement shows little. RPBE has no dispersion, so it binds large fragments too weakly, to the slab and to each other. A star marks what is adsorbed. Energies are electronic, with no zero-point energy unless they say so. PET-MAD ran with D3 dispersion. The slab is Al32Rh32, with its lowest 32 atoms held, in a cell of 1.01 nm² by 22.5 Å, with a dipole correction. Its k-mesh is 2×2 shifted for structures and 3×3 for energies, which are extrapolated from a Gaussian smearing of 0.2 eV. Each energy had a search for lower electronic states. rev-vdW-DF2's also tested for a magnet, and the other methods have spin only where it found one. In a bond or a structure the slab's atoms are marked (s) and the layer's (l), and z is from the slab's highest atom under the layer alone. Atoms count as bonded within 1.22 times the sum of their covalent radii plus 0.1 Å, and hollows of different stacking aren't told apart. Wavenumbers are with the slab held still, so by the reduced mass the stretch of a bond to one of its atoms is too low, by up to about half where that atom is much the lighter. The layer is held still too, so the stretch of a heavy atom's bond to one of its light atoms can be several times too low. The layer serves as the surface. Its atoms stay near their places in the lowest arrangement found in which all touch the slab, and none of the slab's moves by over about 1.8 Å. Each energy is taken against that layer alone. Whatever the equation names is added to the whole layer. Whether such a layer would form, or last at a process's temperature, isn't tested here.", "the_layer_alone_in_rev-vdW-DF2": {"copies_by_their_bonds": {"Al to 2 Al and 2 Rh": 8, "Al to 2 Al": 4}, "contacts_of_bonding_length_between_copies": {"Al–Al": 20}}, "known_errors": ["Against 9 binding energies of H, O and small molecules on Ru, Rh and Ir, derived from measurements, the mean absolute error was 0.33 eV (29% of the mean size) in rev-vdW-DF2, 0.49 (43%) in r²SCAN+rVV10, 0.33 (29%) in optB88-vdW and 0.29 (25%) in RPBE. In rev-vdW-DF2, all of them were too strong. RPBE's error is mostly that of NH₃ and two alkanes, which it binds too weakly or not at all. In rev-vdW-DF2, 7 differences between them of over 0.2 eV (0.61 on average) were 25% off, and 100% had the right sign. So rev-vdW-DF2 missed our pass mark (0.2 eV and 25%, with differences under 50% off and 85% right in sign). Trends between faces are barely tested. No measured case had a halogen, a precursor or a large ligand, or was on Mo or a compound.", "That check is of clean faces. Among spectators only two values were checked, water's binding among O on Ru and CO's barrier to burning among O on Rh (with 0.44 of a layer, against the measured 0.5), and the mean absolute error was 0.18 eV (20% of the mean size) in rev-vdW-DF2, 0.33 (37%) in r²SCAN+rVV10, 0.18 (21%) in optB88-vdW and 0.27 (30%) in RPBE. These are too few for a pass.", "A lower arrangement may exist. A fragment that is no step's reactant has seldom had such a start.", "Of 161 random states and tops on covered faces, a search twice as long from another seed found one lower by over 0.1 eV for 29 (18%), by 1.12 eV at most, and only a higher one for 25. It found one for 1 of the 2 that had none.", "In 14 random cases with no spin in the narrower cells, VASP's r²SCAN+rVV10 gave the saddles' heights over their two ends within 0.008 eV of this program's on average (1.0% of their mean size), and 0.04 eV at worst."], "search": "The learned potential PET-MAD relaxed 32 starts. Another learned potential relaxed the lowest again, with more starts. DFT relaxed 2 of the proposed structures.", "reaction": "Rh(solid) → Rh*", "its_energy_eV": {"covered": {"rev-vdW-DF2": -2.13, "r²SCAN+rVV10": -2.4, "optB88-vdW": -2.08, "RPBE": -2.31, "range": "0.32 eV, 14% of their mean size (0.32 eV without RPBE)", "signs": "agree"}, "clean": {"rev-vdW-DF2": 1.03, "r²SCAN+rVV10": 1.07, "optB88-vdW": 0.93, "RPBE": 0.76}}, "rise_from_the_clean_face_eV": {"rev-vdW-DF2": -3.16, "r²SCAN+rVV10": -3.47, "optB88-vdW": -3.01, "RPBE": -3.07, "range": "0.46 eV, 14% of their mean size (0.46 eV without RPBE)", "signs": "agree"}, "in_rev-vdW-DF2": {"bonded": "Rh to 8 Al and 2 Rh", "bonded_on_the_clean_face": "Rh to 2 Al and 2 Rh", "bonds_to_the_slab_Å": {"Rh1–Al(s)": [2.55, 2.55], "Rh1–Al(l)": [2.61, 2.61, 2.61, 2.61, 2.94, 2.94], "Rh1–Rh(s)": [3.0, 3.0]}, "bader_charge_e": -2.03, "work_function_eV": {"the_layer_alone": 4.58, "with_it": 4.49}, "wavenumbers_cm-1": "106 142 150", "structure_Å": "Rh1 0.00 0.00 2.02; Al(s) -0.87 -1.22 -0.04; Al(s) 0.87 1.22 -0.04; Rh(s) -1.75 1.24 -0.07; Rh(s) 1.75 -1.24 -0.07; Al(l) -0.95 2.43 2.03; Al(l) 0.95 -2.43 2.03; Al(l) 1.67 2.36 2.58; Al(l) 2.61 -0.08 2.03; Al(l) -1.66 -2.35 2.59; Al(l) -2.61 0.08 2.03"}, "run_times": ["a search for a fragment's layers with the learned potential PET-MAD (84 atoms): 952 s on 16 vCPUs (AMD EPYC).", "anneals by molecular dynamics, and relaxations with a learned potential, and not DFT (76 atoms): 121 s on one shared H100.", "relaxations with a learned potential, and not DFT, 2 runs (76 to 77 atoms): 1 to 6 s each on one shared H100.", "rev-vdW-DF2 relaxation of a slab in our DFT code, 6 runs (76 to 77 atoms): 30 to 80 s each on 16 vCPUs (AMD EPYC).", "rev-vdW-DF2 single point on a slab in our DFT code, with a search for lower electronic states, 3 runs (76 to 77 atoms): 28 to 181 s each on 16 vCPUs (AMD EPYC).", "a search for a fragment's poses with the learned potential PET-MAD (77 atoms): 76 s on 16 vCPUs (AMD EPYC).", "r²SCAN+rVV10 single point on a slab in our DFT code, with a search for lower electronic states, 2 runs (76 to 77 atoms): 93 to 119 s each on 16 vCPUs (AMD EPYC).", "optB88-vdW single point on a slab in our DFT code, with a search for lower electronic states, 2 runs (76 to 77 atoms): 26 to 36 s each on 16 vCPUs (AMD EPYC).", "RPBE single point on a slab in our DFT code, with a search for lower electronic states, 2 runs (76 to 77 atoms): 27 to 41 s each on 16 vCPUs (AMD EPYC, Intel Xeon).", "rev-vdW-DF2 force constants of an adsorbate by finite differences in our DFT code (77 atoms): 61 s on 16 vCPUs (AMD EPYC)."]}